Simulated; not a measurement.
{"fragment": "SiH4", "formula": "SiH4", "covered_by": "(CH3)3CN*, 4 in the cell, or 2.4 a nm²", "face": "tetragonal MoSi₂(112)", "about": "Part of a network of reactions for the thermal atomic layer deposition of MoSi2 on itself. The slab was cut from the crystal at rev-vdW-DF2's lattice (a = 3.215, c = 7.867 Å), and is 8.3 Å thick, with its lowest 57% of atoms held and Si outermost. In rev-vdW-DF2 it had the lowest surface energy of 19 endings of 9 low-index faces that aren't polar, each in its smallest cell, at chemical potentials midway between those of the film's equilibria with its two neighbouring solids. In rev-vdW-DF2's tests of this slab with Cl, CO and an adatom, a finer k-mesh than the energies' moved an energy of adsorption by up to 0.02 eV (1.8%), a wider cell (where the site was the same) by 0.03 eV (2.3%), and more held layers by 0.09 eV (7.4%), where the percentages are of those energies' mean size. Its outer atoms shift off their symmetric places, in patterns that lie within 0.02 eV a cell of one another. The film is taken to be this form of the crystal, though it may grow in another, or be amorphous.", "method": "Plane-wave PAW DFT in our DFT code. rev-vdW-DF2 made the structures and vibrations, from starts that learned potentials proposed, and r²SCAN+rVV10, optB88-vdW and RPBE are single points on those structures. optB88-vdW is close kin to rev-vdW-DF2, so their agreement shows little. RPBE has no dispersion, so it binds large fragments too weakly, to the slab and to each other. A star marks what is adsorbed. Energies are electronic, with no zero-point energy unless they say so. PET-MAD ran with D3 dispersion. The slab is Mo32Si80, with its lowest 64 atoms held, in a cell of 1.65 nm² by 27.5 Å, with a dipole correction. Its k-mesh is 2×2 shifted for structures and 2×2 shifted for energies, which are extrapolated from a Gaussian smearing of 0.2 eV. Each energy had a search for lower electronic states. rev-vdW-DF2's also tested for a magnet, and the other methods have spin only where it found one. In a bond or a structure the slab's atoms are marked (s) and the layer's (l), and z is from the slab's highest atom under the layer alone. Atoms count as bonded within 1.22 times the sum of their covalent radii plus 0.1 Å, and hollows of different stacking aren't told apart. Wavenumbers are with the slab held still, so by the reduced mass the stretch of a bond to one of its atoms is too low, by up to about half where that atom is much the lighter. The layer is held still too, so the stretch of a heavy atom's bond to one of its light atoms can be several times too low. The layer's copies are spectators, and whatever the equation names is added to them. Every structure has that same count, which stay whole on the slab but are arranged anew, and its energy is taken against the layer alone, as its own search arranged it, which needn't be the lowest way. What is added can squeeze the spectators into the rest of a small cell, which can cost more than on a wide face at this coverage. Only a metal atom that is added, bare or in a complex, may bond to spectators, and not if one of its ligands is their like. Any other bond to one counts as another species, and so as another step. Whether such a layer would form, or last at a process's temperature, isn't tested here.", "the_layer_alone_in_rev-vdW-DF2": {"copies_by_their_bonds": {"N to 1 Mo and 2 Si": 4}}, "known_errors": ["Against 9 binding energies of H, O and small molecules on Ru, Rh and Ir, derived from measurements, the mean absolute error was 0.33 eV (29% of the mean size) in rev-vdW-DF2, 0.49 (43%) in r²SCAN+rVV10, 0.33 (29%) in optB88-vdW and 0.29 (25%) in RPBE. In rev-vdW-DF2, all of them were too strong. RPBE's error is mostly that of NH₃ and two alkanes, which it binds too weakly or not at all. In rev-vdW-DF2, 7 differences between them of over 0.2 eV (0.61 on average) were 25% off, and 100% had the right sign. So rev-vdW-DF2 missed our pass mark (0.2 eV and 25%, with differences under 50% off and 85% right in sign). Trends between faces are barely tested. No measured case had a halogen, a precursor or a large ligand, or was on Mo or a compound.", "That check is of clean faces. Among spectators only two values were checked, water's binding among O on Ru and CO's barrier to burning among O on Rh (with 0.44 of a layer, against the measured 0.5), and the mean absolute error was 0.18 eV (20% of the mean size) in rev-vdW-DF2, 0.33 (37%) in r²SCAN+rVV10, 0.18 (21%) in optB88-vdW and 0.27 (30%) in RPBE. These are too few for a pass.", "A lower arrangement may exist. A fragment that is no step's reactant has seldom had such a start.", "Of 161 random states and tops on covered faces, a search twice as long from another seed found one lower by over 0.1 eV for 29 (18%), by 1.12 eV at most, and only a higher one for 25. It found one for 1 of the 2 that had none.", "In 14 random cases with no spin in the narrower cells, VASP's r²SCAN+rVV10 gave the saddles' heights over their two ends within 0.008 eV of this program's on average (1.0% of their mean size), and 0.04 eV at worst."], "search": "The learned potential PET-MAD relaxed 56 starts, and then 32 changes to the lowest. The starts brought the free molecule down onto the layer or into a hole in it, or took its poses from the clean face, so a lower form may lie behind a barrier. Another learned potential relaxed the lowest again. DFT relaxed 4 of the proposed structures.", "reaction": "SiH4(g) → SiH4*", "its_energy_eV": {"covered": {"rev-vdW-DF2": -0.27, "r²SCAN+rVV10": -0.26, "optB88-vdW": -0.36, "RPBE": 0.17, "range": "0.53 eV, 200% of their mean size (0.10 eV without RPBE)", "signs": "differ, but only by RPBE's"}, "clean": {"rev-vdW-DF2": -0.23, "r²SCAN+rVV10": -0.22, "optB88-vdW": -0.28, "RPBE": 0.1}}, "rise_from_the_clean_face_eV": {"rev-vdW-DF2": -0.04, "r²SCAN+rVV10": -0.04, "optB88-vdW": -0.08, "RPBE": 0.07, "range": "0.15 eV, of values near zero (0.04 eV without RPBE)", "signs": "differ, but only by RPBE's"}, "in_rev-vdW-DF2": {"bonded": "it lies clear of the slab", "bonded_on_the_clean_face": "no bond to the slab", "bonds_to_the_slab_Å": "none, and the nearest contact is 3.21 Å", "own_bonds_Å": {"Si1–H2": 1.49, "Si1–H3": 1.49, "Si1–H4": 1.49, "Si1–H5": 1.49}, "bader_charge_e": -0.0, "bader_charges_e": {"Si1": 2.62, "H2": -0.66, "H3": -0.66, "H4": -0.65, "H5": -0.66}, "work_function_eV": {"the_layer_alone": 3.35, "with_it": 3.4}, "wavenumbers_cm-1": "52 56 65 101 149 169 878 882 883 944 948 2154 2170 2174 2175", "to_the_nearest_spectators_Å": ["Si1–H(l) 3.27", "Si1–H(l) 3.44", "Si1–H(l) 3.46"], "structure_Å": "Si1 0.00 0.00 4.38; H2 1.37 0.30 4.88; H3 -0.39 -1.38 4.80; H4 -0.02 0.09 2.89; H5 -0.96 0.98 4.96; H(l) 1.52 2.17 2.46; H(l) -3.13 -1.08 3.43; H(l) 2.40 -0.65 1.97"}, "notes": ["Some of the clean face's values are from a cell of another width."], "run_times": ["a search for a fragment's layers with the learned potential PET-MAD (224 atoms): 6,146 s on 16 vCPUs (AMD EPYC).", "anneals by molecular dynamics, and relaxations with a learned potential, and not DFT (168 atoms): 145 s on one shared H100.", "relaxations with a learned potential, and not DFT, 2 runs (168 to 173 atoms): 2 s each on one shared H100.", "rev-vdW-DF2 relaxation of a slab in our DFT code, 6 runs (168 to 173 atoms): 158 to 436 s each on 16 vCPUs (AMD EPYC, Intel Xeon).", "rev-vdW-DF2 single point on a slab in our DFT code, with a search for lower electronic states, 3 runs (168 to 173 atoms): 53 to 275 s each on 16 vCPUs (AMD EPYC).", "a search for a fragment's poses with the learned potential PET-MAD (117 atoms): 406 s on 16 vCPUs (Intel Xeon).", "a search for a fragment's poses among spectators with the learned potential PET-MAD (173 atoms): 547 s on 16 vCPUs (AMD EPYC).", "r²SCAN+rVV10 single point on a slab in our DFT code, with a search for lower electronic states, 2 runs (168 to 173 atoms): 113 to 156 s each on 16 vCPUs (AMD EPYC).", "optB88-vdW single point on a slab in our DFT code, with a search for lower electronic states, 2 runs (168 to 173 atoms): 53 to 62 s each on 16 vCPUs (AMD EPYC, Intel Xeon).", "RPBE single point on a slab in our DFT code, with a search for lower electronic states, 2 runs (168 to 173 atoms): 37 to 41 s each on 16 vCPUs (AMD EPYC).", "rev-vdW-DF2 force constants of an adsorbate by finite differences in our DFT code (173 atoms): 809 s on 16 vCPUs (AMD EPYC)."]}